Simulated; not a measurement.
{"series": "Responses to fields and strains: Fluorite oxides with 1 Ca on cation sites and 1 anion vacancy, in a cell of 32 formula units, as a (001) film at +1% strain", "what_changes": "the host", "about": "These values are gathered from the members' own records, and the series may have further members that aren't given here. A pair of members is compared in the methods that have both. The methods disagree on it if two put it in opposite orders, each by more than any stated margin, and it's otherwise too close to tell if one is within that margin. Signs are counted likewise. A percentage is null where the mean size is within the margin. Agreement between methods doesn't show that they're right.", "quantities": [{"quantity": "the polar phase's static permittivity normal to the film", "methods_and_checks": ["DFT, for one domain at 0 K, from structures that the learned potential PET-MAD proposed. Each functional has its own relaxations. Against measurements, the static permittivity of stress-free cells in r²SCAN+rVV10 had errors of −31 to +145% (8 values) in HfO2 and its alloys and −11 to +27% (6 values) in ZrO2 and its alloys."], "members": [{"member": "Hf0.5Zr0.5O2", "r²SCAN+rVV10": 25.5, "r²SCAN": 26.4, "PBEsol": 26.3, "LDA": 24.6}, {"member": "HfO2", "r²SCAN+rVV10": 22.6, "r²SCAN": 23.5, "PBEsol": 23.6, "LDA": 22.0}, {"member": "ZrO2", "r²SCAN+rVV10": 28.4, "r²SCAN": 29.4, "PBEsol": 29.2, "LDA": 27.1}], "agreement": {"margin": 0.3, "all methods": {"on_each_member's_sign": {"agree": 3, "disagree": 0}, "on_each_pair's_order": {"agree": 3, "disagree": 0}}, "r²SCAN against r²SCAN+rVV10": {"on_each_member's_sign": {"agree": 3, "disagree": 0}, "on_each_pair's_order": {"agree": 3, "disagree": 0}, "mean_difference": 0.933, "mean_absolute_difference_as_percent_of_the_mean_size": 3.7, "mean_absolute_difference_in_changes_between_members_as_percent_of_their_mean_size": 1.7}, "PBEsol against r²SCAN+rVV10": {"on_each_member's_sign": {"agree": 3, "disagree": 0}, "on_each_pair's_order": {"agree": 3, "disagree": 0}, "mean_difference": 0.867, "mean_absolute_difference_as_percent_of_the_mean_size": 3.4, "mean_absolute_difference_in_changes_between_members_as_percent_of_their_mean_size": 3.4}, "LDA against r²SCAN+rVV10": {"on_each_member's_sign": {"agree": 3, "disagree": 0}, "on_each_pair's_order": {"agree": 3, "disagree": 0}, "mean_difference": -0.933, "mean_absolute_difference_as_percent_of_the_mean_size": 3.7, "mean_absolute_difference_in_changes_between_members_as_percent_of_their_mean_size": 12.1}}}, {"quantity": "the polar phase's e33, in C/m²", "methods_and_checks": ["DFT, for one domain at 0 K, from structures that the learned potential PET-MAD proposed. Each functional has its own relaxations. Signs are for an axis along the polarisation, as counted from the fluorite structure. This quantity wasn't checked against measurements in HfO2 or ZrO2."], "members": [{"member": "Hf0.5Zr0.5O2", "r²SCAN+rVV10": -1.67, "r²SCAN": -1.55, "PBEsol": -1.58, "LDA": -1.73}, {"member": "HfO2", "r²SCAN+rVV10": -1.59, "r²SCAN": -1.52, "PBEsol": -1.52, "LDA": -1.62}, {"member": "ZrO2", "r²SCAN+rVV10": -1.79, "r²SCAN": -1.62, "PBEsol": -1.68, "LDA": -1.87}], "agreement": {"margin": 0.015, "all methods": {"on_each_member's_sign": {"agree": 3, "disagree": 0}, "on_each_pair's_order": {"agree": 3, "disagree": 0}}, "r²SCAN against r²SCAN+rVV10": {"on_each_member's_sign": {"agree": 3, "disagree": 0}, "on_each_pair's_order": {"agree": 3, "disagree": 0}, "mean_difference": 0.12, "mean_absolute_difference_as_percent_of_the_mean_size": 7.1, "mean_absolute_difference_in_changes_between_members_as_percent_of_their_mean_size": 50.0}, "PBEsol against r²SCAN+rVV10": {"on_each_member's_sign": {"agree": 3, "disagree": 0}, "on_each_pair's_order": {"agree": 3, "disagree": 0}, "mean_difference": 0.09, "mean_absolute_difference_as_percent_of_the_mean_size": 5.3, "mean_absolute_difference_in_changes_between_members_as_percent_of_their_mean_size": 20.0}, "LDA against r²SCAN+rVV10": {"on_each_member's_sign": {"agree": 3, "disagree": 0}, "on_each_pair's_order": {"agree": 3, "disagree": 0}, "mean_difference": -0.0567, "mean_absolute_difference_as_percent_of_the_mean_size": 3.4, "mean_absolute_difference_in_changes_between_members_as_percent_of_their_mean_size": 25.0}}}, {"quantity": "the polar phase's d33 with its plane clamped, in pm/V", "methods_and_checks": ["DFT, for one domain at 0 K, from structures that the learned potential PET-MAD proposed. Each functional has its own relaxations. Signs are for an axis along the polarisation, as counted from the fluorite structure. This quantity wasn't checked against measurements in HfO2 or ZrO2."], "members": [{"member": "Hf0.5Zr0.5O2", "r²SCAN+rVV10": -4.55, "r²SCAN": -4.2, "PBEsol": -4.48, "LDA": -4.75}, {"member": "HfO2", "r²SCAN+rVV10": -4.19, "r²SCAN": -4.01, "PBEsol": -4.19, "LDA": -4.29}, {"member": "ZrO2", "r²SCAN+rVV10": -5.04, "r²SCAN": -4.53, "PBEsol": -4.9, "LDA": -5.31}], "agreement": {"margin": 0.05, "all methods": {"on_each_member's_sign": {"agree": 3, "disagree": 0}, "on_each_pair's_order": {"agree": 3, "disagree": 0}}, "r²SCAN against r²SCAN+rVV10": {"on_each_member's_sign": {"agree": 3, "disagree": 0}, "on_each_pair's_order": {"agree": 3, "disagree": 0}, "mean_difference": 0.347, "mean_absolute_difference_as_percent_of_the_mean_size": 7.5, "mean_absolute_difference_in_changes_between_members_as_percent_of_their_mean_size": 38.8}, "PBEsol against r²SCAN+rVV10": {"on_each_member's_sign": {"agree": 3, "disagree": 0}, "on_each_pair's_order": {"agree": 3, "disagree": 0}, "mean_difference": 0.07, "mean_absolute_difference_as_percent_of_the_mean_size": 1.5, "mean_absolute_difference_in_changes_between_members_as_percent_of_their_mean_size": 16.5}, "LDA against r²SCAN+rVV10": {"on_each_member's_sign": {"agree": 3, "disagree": 0}, "on_each_pair's_order": {"agree": 3, "disagree": 0}, "mean_difference": -0.19, "mean_absolute_difference_as_percent_of_the_mean_size": 4.1, "mean_absolute_difference_in_changes_between_members_as_percent_of_their_mean_size": 20.0}}}, {"quantity": "the monoclinic phase's static permittivity normal to the film, with its long axis (when stress-free) along the film's normal and its twofold axis in the film's plane", "methods_and_checks": ["DFT, for one domain at 0 K, from structures that the learned potential PET-MAD proposed. Each functional has its own relaxations. Against measurements, the static permittivity of stress-free cells in r²SCAN+rVV10 had errors of −31 to +145% (8 values) in HfO2 and its alloys and −11 to +27% (6 values) in ZrO2 and its alloys."], "members": [{"member": "Hf0.5Zr0.5O2", "r²SCAN+rVV10": 15.8, "r²SCAN": 16.4, "PBEsol": 16.6, "LDA": 15.5}, {"member": "HfO2", "r²SCAN+rVV10": 14.9, "r²SCAN": 15.4, "PBEsol": 15.7, "LDA": 14.7}, {"member": "ZrO2", "r²SCAN+rVV10": 16.8, "r²SCAN": 17.4, "PBEsol": 17.5, "LDA": 16.3}], "agreement": {"margin": 0.2, "all methods": {"on_each_member's_sign": {"agree": 3, "disagree": 0}, "on_each_pair's_order": {"agree": 3, "disagree": 0}}, "r²SCAN against r²SCAN+rVV10": {"on_each_member's_sign": {"agree": 3, "disagree": 0}, "on_each_pair's_order": {"agree": 3, "disagree": 0}, "mean_difference": 0.567, "mean_absolute_difference_as_percent_of_the_mean_size": 3.6, "mean_absolute_difference_in_changes_between_members_as_percent_of_their_mean_size": 5.3}, "PBEsol against r²SCAN+rVV10": {"on_each_member's_sign": {"agree": 3, "disagree": 0}, "on_each_pair's_order": {"agree": 3, "disagree": 0}, "mean_difference": 0.767, "mean_absolute_difference_as_percent_of_the_mean_size": 4.8, "mean_absolute_difference_in_changes_between_members_as_percent_of_their_mean_size": 5.3}, "LDA against r²SCAN+rVV10": {"on_each_member's_sign": {"agree": 3, "disagree": 0}, "on_each_pair's_order": {"agree": 3, "disagree": 0}, "mean_difference": -0.333, "mean_absolute_difference_as_percent_of_the_mean_size": 2.1, "mean_absolute_difference_in_changes_between_members_as_percent_of_their_mean_size": 15.8}}}]}